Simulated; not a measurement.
{"formula": "Fe3Rh12Ga", "space_group": "P4/mmm", "property": "relaxed structure and formation energy", "method": {"name": "r²SCAN", "program": "dft", "known_error": "On magnetic metals in our tests, it missed measured formation enthalpies by 0.08 eV per atom and volumes by 2% on average. Its competing phases and elements may have used any of our builds. Put on one zero, their energies agreed within 0.13 meV per atom in nine of ten, but about one magnetic run in fifty ended in another state."}, "notes": ["A learned potential took the relaxation's first steps, and DFT finished it. No distortion of lower symmetry was looked for, except any that an order of spins or orbitals brings, so the crystal may be unstable against one.", "The hull is built from a list of measured and predicted phases of these elements, in the same method. Most of those were relaxed by a learned potential and then loosely by DFT, which in a few left the potential's cell as it was.", "In our tests the cohesive energies of 22 transition metals missed by 0.4 eV per atom on average, and a compound carries its elements' errors in proportion.", "The states at the Fermi level are averaged over about 0.1 eV.", "A label such as Fe1 counts that element's sites, in the structure's order.", "The formation energy is relative to ferromagnetic bcc Fe, fcc Rh and α-Ga.", "Our list of phases has no other structure of this formula, so none was compared.", "r²SCAN puts the magnetic metals Cr, Fe and Co too low in energy beside many of their compounds, so one that has been made can seem unstable, most of all where that element is among its competing phases. In our tests, the formation energies of CoSb, Co₂P, Zr₂Co, HfCo₂, FeGe, FeSi and Cr₃Si lay about 0.1 to 0.2 eV per atom above measured ones, but those of Pt's alloys with Cr or Fe (CrPt₃, FePt, FePt₃ and Fe₃Pt) lay about as far below.", "r²SCAN can give a metal moments that are too large, or that the real one lacks, and can choose the wrong order."], "values": {"formation_energy_eV_per_atom": -0.153, "energy_above_hull_meV_per_atom": 47, "cohesive_energy_eV_per_atom": 5.29, "band_gap_eV": 0.0, "states_at_fermi_level_per_eV_per_atom": 0.82, "unenhanced_sommerfeld_coefficient_mJ_per_K2_per_mol_of_atoms": 1.94, "density_g_per_cm3": 11.29, "volume_Å3_per_atom": 13.53, "magnetic_order": "ferrimagnetic", "kind_of_order_is_decided_in_this_method": true, "net_moment_μB_per_formula_unit": 3.8, "dimensions_of_bonding": 3, "is_polar": false, "nearest_neighbours_Å": {"Fe–Rh": 2.63, "Rh–Rh": 2.66, "Rh–Ga": 2.68}, "neighbours": {"Fe1 and Fe2": "12 Rh at 2.63 to 2.70 Å [cuboctahedron]", "Rh1, Rh3 and Rh4": "8 Rh at 2.66 to 2.68 Å and 4 Fe at 2.67 to 2.70 Å [cuboctahedron]", "Rh2": "4 Ga at 2.68 Å and 8 Rh at 2.70 Å [cuboctahedron]", "Rh5": "2 Fe at 2.63 Å, 8 Rh (2 at 2.67, 4 at 2.68 and 2 at 2.70 Å) and 2 Ga at 2.70 Å [cuboctahedron]", "Ga": "12 Rh (4 at 2.68 and 8 at 2.70 Å) [cuboctahedron]"}, "shortest_distances_of_other_pairs_Å": {"Fe–Ga": 3.74, "Fe–Fe": 3.79, "Ga–Ga": 3.79}, "lowest_mixture_of_other_formulas": [{"formula": "FeRh7", "space_group": "Fm-3m", "share_of_atoms": 0.667, "formation_energy_eV_per_atom": -0.065, "structure_is_from": "Alexandria"}, {"formula": "Rh2FeGa", "space_group": "Fm-3m", "share_of_atoms": 0.25, "formation_energy_eV_per_atom": -0.548, "structure_is_from": "the Materials Project"}, {"formula": "FeRh", "space_group": "Pm-3m", "share_of_atoms": 0.083, "formation_energy_eV_per_atom": -0.235, "structure_is_from": "the Materials Project"}], "energy_above_that_mixture_meV_per_atom": 47}, "structure": {"cell": {"a": 3.791, "c": 15.067}, "sites": [["Fe", "1a", 0, 0, 0], ["Fe", "2g", 0, 0, 0.2519], ["Rh", "1c", 0.5, 0.5, 0], ["Rh", "1d", 0.5, 0.5, 0.5], ["Rh", "2h", 0.5, 0.5, 0.2481], ["Rh", "4i", 0, 0.5, 0.1244], ["Rh", "4i", 0, 0.5, 0.3727], ["Ga", "1b", 0, 0, 0.5]], "relaxed_in": "r²SCAN", "before_relaxation": {"source": "a calculated one from the Alexandria database", "space_group": "P4/mmm", "cell": {"a": 3.819, "c": 15.201}, "sites": [["Fe", "1a", 0, 0, 0], ["Fe", "2g", 0, 0, 0.2507], ["Rh", "1c", 0.5, 0.5, 0], ["Rh", "1d", 0.5, 0.5, 0.5], ["Rh", "2h", 0.5, 0.5, 0.248], ["Rh", "4i", 0, 0.5, 0.1243], ["Rh", "4i", 0, 0.5, 0.3718], ["Ga", "1b", 0, 0, 0.5]]}}, "run_times": {"relaxation_and_ground_state": ["The learned potential PET-OMat, first guess at the structure, which DFT may not use (16 atoms): 8 s on 4 vCPUs (Intel Xeon).", "r²SCAN single point, 2 runs (16 atoms): 29 s (256 k-points, light settings) and 31 s (50 k-points, spin-polarised) on 4 vCPUs (Intel Xeon).", "r²SCAN single point, 19 runs (spin-polarised): from 7 s (16 atoms, 256 k-points, light settings) to 3.4 min (32 atoms, 648 k-points) on 16 vCPUs, summing to 10 min.", "r²SCAN relaxation, 7 runs (spin-polarised): from 13 s (16 atoms, 196 k-points, 5 steps) to 2.6 min (32 atoms, 648 k-points, 4 steps) on 16 vCPUs, summing to 5.9 min.", "r²SCAN single point with band energies (16 atoms, 1,296 k-points, bands at 111 k-points, spin-polarised): 51 s on 16 vCPUs (AMD EPYC).", "Together these used 4.7 vCPU-hours."]}}